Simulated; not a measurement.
{"material": "amorphous SiO₂/largely crystalline HfO₂ with an oxide layer of Ra", "family": "dipole layers between amorphous silica and largely crystalline hafnia", "design": {"dopant": "Ra", "codopant": null, "share": 50}, "added_cations_1e14_per_cm2": {"Ra": 7.26}, "method": "Learned potentials made this structure. NEP89 quenched the two films, and PET-MAD relaxed them, and then, with every mass set to 25 u, melted the middle of the stack at 5000 K, held it at 3200 K for 4.5 ps, cooled it to 1400 K in 9 ps and then to 100 K, and relaxed it. r²SCAN at 500 eV (PAW, Γ point, dipole correction) then relaxed it for up to 12 steps, towards 0.12 eV/Å. Atoms tagged 0 stayed where the potentials put them, and those tagged 2 moved as one body. The undoped stacks' and crystalline oxides' values were calculated beforehand in the DFT code, with the same PAW files. A threshold shift is the vacuum step of a blank, which is the same stack with a layer of HfO₂, less this stack's.", "check_against_measurements": "This method missed its check: for six elements, differences between mean shifts were 0.32 V off, where 0.25 was allowed and predicting no change gives 0.44. That supports a large change's direction, and not its size. The other quantities are unchecked. No measured shift was compared for Ra.", "limits": "There is no silicon channel, gate metal or fixed charge, and the layer was put at the interface by hand. The potentials have no explicit long-range electrostatics. PET-MAD's energies favour large dipoles more than r²SCAN's do, so it probably exaggerates differences between layers. The slab's free faces can set its gap. The melt's height is fixed by an assumed volume for each oxide, which the added thickness mostly repeats.", "note": "This is one small glass. Its step scatters from glass to glass by 0.6 to 1.2 V, depending on the layer, so only the mean of many is a prediction. A state's shares are as the DFT code divides it among the atoms, and another division would give other shares.", "zero_of_the_shifts": "The blank only adds HfO₂ to HfO₂, which should shift nothing, yet its vacuum step lies 0.26 ± 0.05 V from that of the stack with no layer, for an unknown cause. So the zero of these shifts is unsure by about that much, and those from the blank were mostly more negative than the measured ones.", "threshold_shift_of_all_cells_V": {"mean": -1.057, "standard_error": 0.083, "cells": 127, "mean_from_the_stack_with_no_layer": -0.793}, "r2SCAN": {"vacuum_step_hafnia_less_silica_eV": 0.278, "slab_gap_eV": 3.748, "highest_filled_state_shares": {"O": 0.94, "Si": 0.0, "Hf": 0.04, "Ra": 0.02}, "lowest_empty_state_shares": {"O": 0.68, "Si": 0.18, "Hf": 0.03, "Ra": 0.12}, "threshold_shift_V": -1.905, "largest_force_left_eV_per_angstrom": 0.548, "dopants": {"Ra": {"effective_coordination_number": 5.77, "oxygen_bond_angstrom": 2.794, "share_of_its_oxygens_on_Si": 0.38, "share_of_its_oxygens_on_Hf": 0.69}}, "Si_O_Si_bridges": 44, "oxygens_on_one_Si": 8, "O_O_bonds": 0}, "structure_from_the_learned_potentials": {"cell_angstrom": [10.5, 10.5, 30.0], "elements": "O O O Si O Si Si Si O O O O O O Si O Si Si O O O O O O Si O Si O O Si Si Si O Si O O O Si Si O O O O O O O O Si O O O Si O Si O O O O O O Si O Si O Si O Si O Si O Si O O O O O O O Hf O O O O O O Hf Hf Hf O Hf O Hf O O Hf O O O O O O O O O O Hf O O Hf O O O O Hf O Hf Hf O O O O Hf O Hf O O Hf O O O Hf Hf O O Hf Hf Hf Hf O Hf Hf O O Hf O Ra Ra O O Ra O O O Ra O Ra Ra Ra O Ra", "tags": "1010001111111110011110001100010101011111001110111010111000000010011100001121121121221222111112221212112112221122111122222121122111112122222122211111111111111111", "positions_angstrom": [[6.613, 2.052, 15.57], [4.009, 0.845, 5.72], [6.227, 2.828, 13.068], [4.506, 9.771, 5.834], [3.148, 3.468, 6.187], [2.521, 4.906, 6.783], [3.143, 4.882, 9.705], [9.144, 1.822, 9.818], [4.518, 0.741, 12.46], [9.678, 5.696, 10.513], [1.959, 4.11, 14.374], [5.515, 8.049, 13.706], [1.902, 5.631, 10.428], [6.18, 7.079, 11.357], [3.526, 10.358, 11.465], [4.399, 2.02, 8.08], [7.486, 9.611, 6.026], [4.019, 2.091, 9.625], [1.969, 10.284, 11.883], [3.489, 0.617, 10.042], [7.06, 9.394, 11.998], [7.993, 0.663, 5.885], [10.472, 0.589, 6.269], [8.596, 8.468, 5.612], [6.399, 3.375, 14.619], [7.161, 5.382, 9.649], [9.773, 7.464, 6.168], [3.448, 8.718, 5.123], [9.188, 4.302, 8.297], [0.657, 0.81, 12.015], [3.411, 1.947, 6.782], [8.641, 4.73, 9.723], [0.634, 7.739, 5.278], [4.961, 2.311, 12.227], [2.069, 1.305, 7.44], [4.258, 8.903, 11.557], [0.558, 6.557, 12.542], [7.555, 9.86, 10.499], [0.579, 6.469, 10.952], [8.046, 0.862, 10.502], [2.666, 6.396, 6.075], [0.243, 10.16, 8.665], [8.715, 8.891, 9.873], [2.941, 3.287, 9.895], [1.302, 2.079, 12.866], [9.349, 5.873, 6.095], [6.108, 9.809, 9.745], [5.727, 8.412, 12.19], [0.574, 7.91, 10.176], [8.902, 1.745, 8.163], [5.253, 2.453, 10.636], [9.834, 4.478, 6.808], [4.547, 5.45, 10.336], [2.526, 2.687, 13.85], [0.075, 1.51, 10.592], [1.863, 9.152, 6.964], [10.144, 7.732, 7.744], [6.03, 9.548, 5.253], [9.42, 3.087, 6.003], [0.948, 4.583, 6.957], [9.185, 1.55, 6.563], [3.348, 5.159, 8.141], [5.881, 6.326, 9.953], [7.209, 9.273, 7.589], [2.166, 7.961, 5.849], [3.16, 1.663, 14.853], [10.153, 8.682, 9.081], [8.67, 3.276, 10.452], [1.078, 0.036, 7.325], [4.611, 9.432, 7.432], [5.838, 8.989, 8.387], [5.655, 7.423, 8.775], [3.622, 3.558, 17.894], [7.577, 9.607, 18.02], [1.637, 4.326, 24.824], [10.484, 8.906, 18.879], [0.068, 7.765, 21.23], [4.076, 0.817, 24.874], [2.529, 1.587, 18.011], [8.007, 7.21, 19.736], [1.672, 2.579, 22.868], [1.218, 0.711, 16.732], [1.636, 0.826, 24.821], [6.889, 7.82, 24.825], [2.873, 8.25, 20.731], [5.514, 4.32, 23.351], [0.266, 4.322, 23.349], [8.182, 6.069, 24.449], [8.067, 4.728, 20.504], [1.235, 2.688, 20.71], [9.914, 4.148, 15.962], [2.69, 6.256, 20.887], [5.864, 2.684, 19.142], [4.079, 4.319, 24.875], [5.514, 0.818, 23.352], [9.327, 0.822, 24.877], [7.565, 4.499, 14.588], [1.674, 9.57, 22.867], [1.294, 6.077, 19.562], [9.33, 4.321, 24.874], [0.981, 2.774, 18.693], [0.559, 0.733, 21.145], [9.645, 2.574, 23.059], [6.049, 0.975, 21.216], [2.676, 8.307, 16.387], [8.18, 9.569, 24.45], [9.65, 9.574, 23.061], [4.397, 2.569, 23.061], [8.714, 8.082, 17.756], [2.697, 4.197, 21.059], [6.924, 6.071, 22.866], [9.648, 6.071, 23.055], [5.741, 7.809, 21.279], [7.175, 2.685, 20.743], [4.446, 5.807, 19.787], [9.753, 5.933, 20.171], [8.179, 2.571, 24.452], [4.399, 9.568, 23.059], [6.925, 9.565, 22.868], [6.888, 4.323, 24.822], [1.638, 7.82, 24.818], [5.422, 2.869, 17.121], [1.675, 6.068, 22.862], [1.245, 9.342, 20.557], [0.091, 4.291, 21.2], [4.399, 6.068, 23.058], [0.263, 0.824, 23.351], [3.101, 1.911, 20.001], [4.443, 1.08, 17.412], [5.67, 4.214, 21.276], [1.24, 9.299, 17.21], [4.22, 3.661, 19.915], [9.33, 7.819, 24.871], [8.63, 1.797, 19.869], [0.266, 7.82, 23.346], [5.517, 7.818, 23.352], [2.93, 6.068, 24.447], [2.929, 2.57, 24.45], [4.079, 7.818, 24.875], [6.478, 6.105, 20.677], [2.93, 9.567, 24.449], [6.922, 2.569, 22.869], [6.886, 0.819, 24.822], [8.328, 5.167, 16.512], [10.061, 8.674, 16.288], [8.271, 9.822, 20.694], [4.88, 9.768, 19.62], [7.854, 7.083, 16.24], [9.528, 5.934, 18.109], [9.914, 3.993, 13.332], [7.104, 3.995, 17.41], [5.073, 4.042, 15.32], [2.266, 10.177, 18.882], [3.827, 5.865, 13.566], [3.672, 3.188, 12.686], [9.153, 1.707, 17.346], [9.29, 8.35, 13.788], [1.606, 5.259, 17.048], [10.005, 0.076, 12.795], [4.6, 10.022, 15.307]]}, "structure_after_r2SCAN": {"cell_angstrom": [10.5, 10.5, 30.0], "elements": "O O O Si O Si Si Si O O O O O O Si O Si Si O O O O O O Si O Si O O Si Si Si O Si O O O Si Si O O O O O O O O Si O O O Si O Si O O O O O O Si O Si O Si O Si O Si O Si O O O O O O O Hf O O O O O O Hf Hf Hf O Hf O Hf O O Hf O O O O O O O O O O Hf O O Hf O O O O Hf O Hf Hf O O O O Hf O Hf O O Hf O O O Hf Hf O O Hf Hf Hf Hf O Hf Hf O O Hf O Ra Ra O O Ra O O O Ra O Ra Ra Ra O Ra", "tags": "1010001111111110011110001100010101011111001110111010111000000010011100001121121121221222111112221212112112221122111122222121122111112122222122211111111111111111", "positions_angstrom": [[6.234, 2.345, 15.734], [4.009, 0.845, 5.72], [6.06, 2.955, 13.156], [4.506, 9.771, 5.834], [3.148, 3.468, 6.187], [2.521, 4.906, 6.783], [3.143, 4.883, 9.709], [9.102, 1.832, 9.834], [4.495, 0.792, 12.471], [9.699, 5.696, 10.531], [1.774, 4.095, 14.41], [5.279, 8.206, 13.746], [1.896, 5.645, 10.378], [6.072, 7.11, 11.421], [3.493, 10.421, 11.492], [4.399, 2.02, 8.08], [7.486, 9.611, 6.026], [4.019, 2.11, 9.64], [1.935, 10.39, 11.882], [3.486, 0.644, 10.036], [7.012, 9.379, 12.018], [7.993, 0.663, 5.885], [10.472, 0.589, 6.269], [8.596, 8.468, 5.612], [6.2, 3.602, 14.678], [7.18, 5.442, 9.697], [9.773, 7.464, 6.168], [3.448, 8.718, 5.123], [9.188, 4.302, 8.297], [0.571, 0.842, 11.993], [3.411, 1.947, 6.782], [8.646, 4.749, 9.738], [0.634, 7.739, 5.278], [4.837, 2.391, 12.287], [2.069, 1.305, 7.44], [4.213, 8.963, 11.477], [0.666, 6.619, 12.503], [7.53, 9.86, 10.541], [0.602, 6.498, 10.926], [7.996, 0.872, 10.493], [2.666, 6.396, 6.075], [0.243, 10.16, 8.665], [8.692, 8.903, 9.866], [2.905, 3.289, 9.838], [1.072, 2.171, 12.823], [9.349, 5.873, 6.095], [6.11, 9.821, 9.724], [5.618, 8.472, 12.237], [0.589, 7.91, 10.121], [8.902, 1.745, 8.163], [5.197, 2.528, 10.687], [9.834, 4.478, 6.808], [4.546, 5.445, 10.321], [2.329, 2.716, 13.798], [0.044, 1.51, 10.523], [1.863, 9.152, 6.964], [10.144, 7.732, 7.744], [6.03, 9.548, 5.253], [9.42, 3.087, 6.003], [0.948, 4.583, 6.957], [9.185, 1.55, 6.563], [3.348, 5.159, 8.141], [5.87, 6.359, 10.008], [7.209, 9.273, 7.589], [2.166, 7.961, 5.849], [2.986, 1.599, 14.671], [10.13, 8.696, 9.094], [8.635, 3.296, 10.448], [1.078, 0.036, 7.325], [4.611, 9.432, 7.432], [5.838, 8.989, 8.387], [5.655, 7.423, 8.775], [3.2, 4.311, 17.806], [6.93, 10.242, 17.958], [1.045, 5.151, 24.853], [9.87, 9.667, 18.862], [-0.58, 8.589, 21.259], [3.484, 1.642, 24.903], [1.986, 2.367, 17.957], [7.457, 7.937, 19.732], [1.08, 3.404, 22.896], [0.701, 1.516, 16.666], [1.044, 1.65, 24.849], [6.297, 8.645, 24.854], [2.238, 9.053, 20.784], [4.922, 5.145, 23.38], [-0.327, 5.147, 23.377], [7.59, 6.894, 24.477], [7.504, 5.509, 20.598], [0.698, 3.48, 20.685], [9.703, 5.832, 15.475], [2.165, 7.06, 20.931], [5.354, 3.523, 19.171], [3.487, 5.144, 24.904], [4.921, 1.643, 23.381], [8.734, 1.646, 24.905], [7.459, 4.606, 14.642], [1.082, 10.395, 22.895], [0.744, 6.902, 19.64], [8.737, 5.146, 24.903], [0.43, 3.542, 18.683], [0.019, 1.544, 21.18], [9.053, 3.398, 23.087], [5.436, 1.822, 21.279], [1.941, 8.854, 16.56], [7.588, 10.393, 24.479], [9.058, 10.399, 23.09], [3.805, 3.393, 23.09], [8.127, 8.758, 17.731], [2.15, 4.993, 21.043], [6.332, 6.896, 22.894], [9.056, 6.896, 23.084], [5.178, 8.599, 21.299], [6.619, 3.473, 20.791], [3.879, 6.613, 19.772], [9.2, 6.7, 20.18], [7.587, 3.395, 24.48], [3.806, 10.392, 23.087], [6.333, 10.39, 22.896], [6.296, 5.148, 24.85], [1.046, 8.644, 24.847], [5.016, 3.472, 17.147], [1.082, 6.892, 22.891], [0.612, 10.145, 20.546], [-0.458, 5.083, 21.224], [3.807, 6.893, 23.087], [-0.33, 1.649, 23.38], [2.561, 2.727, 19.97], [3.916, 1.778, 17.437], [5.069, 5.027, 21.303], [0.627, 10.085, 17.206], [3.678, 4.472, 19.861], [8.738, 8.644, 24.9], [8.051, 2.511, 19.992], [-0.327, 8.645, 23.375], [4.925, 8.643, 23.38], [2.337, 6.893, 24.476], [2.336, 3.395, 24.478], [3.486, 8.643, 24.904], [5.914, 6.899, 20.698], [2.338, 10.392, 24.478], [6.33, 3.394, 22.897], [6.293, 1.644, 24.85], [7.975, 5.851, 16.433], [9.411, 9.513, 16.306], [7.634, 10.492, 20.738], [4.212, 10.639, 19.754], [7.245, 7.662, 16.268], [9.0, 6.615, 18.123], [9.793, 4.261, 13.37], [6.899, 4.42, 17.324], [4.868, 4.408, 15.207], [1.615, 10.993, 18.886], [3.393, 5.991, 13.49], [3.496, 3.246, 12.642], [8.515, 2.143, 17.506], [9.235, 8.395, 13.907], [1.195, 6.196, 17.138], [9.91, 0.02, 12.659], [4.619, 10.351, 15.57]]}, "run_times": ["melt and quench of 2 cells with the learned potential PET-MAD, 64 runs (160 atoms): 1,939 to 7,159 s each on 4 vCPUs (AMD EPYC, Intel Xeon).", "r²SCAN relaxation, 127 runs (160 atoms): 325 to 2,593 s each on 16 vCPUs (AMD EPYC, Intel Xeon).", "HSE06 single point, 4 runs (160 atoms): 514 to 801 s each on 16 vCPUs (AMD EPYC, Intel Xeon)."]}